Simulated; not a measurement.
{"material": "amorphous SiO₂/largely crystalline HfO₂ with an oxide layer of 50% Bi and 50% Ca", "family": "dipole layers between amorphous silica and largely crystalline hafnia", "design": {"dopant": "Ca", "codopant": "Bi", "share": 50}, "added_cations_1e14_per_cm2": {"Bi": 3.63, "Ca": 3.63}, "method": "Learned potentials made this structure. NEP89 quenched the two films, and PET-MAD relaxed them, and then, with every mass set to 25 u, melted the middle of the stack at 5000 K, held it at 3200 K for 4.5 ps, cooled it to 1400 K in 9 ps and then to 100 K, and relaxed it. r²SCAN at 500 eV (PAW, Γ point, dipole correction) then relaxed it for up to 12 steps, towards 0.12 eV/Å. Atoms tagged 0 stayed where the potentials put them, and those tagged 2 moved as one body. The undoped stacks' and crystalline oxides' values were calculated beforehand in the DFT code, with the same PAW files. A threshold shift is the vacuum step of a blank, which is the same stack with a layer of HfO₂, less this stack's.", "check_against_measurements": "This method missed its check: for six elements, differences between mean shifts were 0.32 V off, where 0.25 was allowed and predicting no change gives 0.44. That supports a large change's direction, and not its size. The other quantities are unchecked. No measured shift was compared for Bi. No measured shift was compared for Ca.", "limits": "There is no silicon channel, gate metal or fixed charge, and the layer was put at the interface by hand. The potentials have no explicit long-range electrostatics. PET-MAD's energies favour large dipoles more than r²SCAN's do, so it probably exaggerates differences between layers. The slab's free faces can set its gap. The melt's height is fixed by an assumed volume for each oxide, which the added thickness mostly repeats.", "note": "This is one small glass. Its step scatters from glass to glass by 0.6 to 1.2 V, depending on the layer, so only the mean of many is a prediction. A state's shares are as the DFT code divides it among the atoms, and another division would give other shares.", "zero_of_the_shifts": "The blank only adds HfO₂ to HfO₂, which should shift nothing, yet its vacuum step lies 0.26 ± 0.05 V from that of the stack with no layer, for an unknown cause. So the zero of these shifts is unsure by about that much, and those from the blank were mostly more negative than the measured ones.", "threshold_shift_of_all_cells_V": {"mean": -0.897, "standard_error": 0.081, "cells": 127, "mean_from_the_stack_with_no_layer": -0.626}, "r2SCAN": {"vacuum_step_hafnia_less_silica_eV": -1.093, "slab_gap_eV": 4.129, "highest_filled_state_shares": {"O": 0.95, "Si": 0.01, "Hf": 0.02, "Ca": 0.01, "Bi": 0.01}, "lowest_empty_state_shares": {"O": 0.49, "Si": 0.02, "Hf": 0.22, "Ca": 0.01, "Bi": 0.27}, "threshold_shift_V": 0.177, "largest_force_left_eV_per_angstrom": 0.074, "dopants": {"Bi": {"effective_coordination_number": 4.25, "oxygen_bond_angstrom": 2.215, "share_of_its_oxygens_on_Si": 0.53, "share_of_its_oxygens_on_Hf": 0.47}, "Ca": {"effective_coordination_number": 5.04, "oxygen_bond_angstrom": 2.322, "share_of_its_oxygens_on_Si": 0.44, "share_of_its_oxygens_on_Hf": 0.61}}, "Si_O_Si_bridges": 39, "oxygens_on_one_Si": 18, "O_O_bonds": 0}, "structure_from_the_learned_potentials": {"cell_angstrom": [10.5, 10.5, 30.0], "elements": "O O O O O O O O O O Si O O Si O Si O Si Si Si O O Si O Si Si O O O O O O O O O Si Si Si Si O O O O Si Si Si Si O O O O O O Si O Si Si Si O Si Si O O O Si O O O O O O O O O Hf O O Hf O O O O Hf Hf O Hf Hf O O O O O O O Hf Hf Hf O O O Hf O O O O Hf O O O O O Hf Hf O O O O Hf O O O Hf Hf O O Hf Hf O O O Hf O Hf O O Hf Hf O Hf O Hf O O O O O O Ca O Bi O Ca O O Bi Ca Bi Ca O O Bi O", "tags": "111111010110011001101100110001111110100000001100101011010100010101000000212212122222111121121111122112211112221212222211212122112222211111212211111111111111111111", "positions_angstrom": [[5.625, 2.022, 12.409], [10.298, 8.706, 15.827], [8.42, 9.933, 18.453], [1.268, 0.472, 10.443], [9.493, 8.458, 13.248], [8.568, 2.216, 13.176], [4.453, 9.65, 7.167], [7.699, 1.959, 19.14], [8.537, 1.467, 6.718], [8.474, 7.355, 10.913], [9.02, 8.478, 14.846], [7.376, 3.233, 5.405], [0.946, 4.693, 7.407], [4.112, 2.483, 12.58], [5.601, 10.42, 10.805], [6.876, 3.673, 9.328], [5.668, 2.308, 6.93], [5.648, 9.26, 11.906], [1.538, 2.094, 10.713], [7.638, 4.477, 6.446], [7.496, 4.767, 10.397], [6.977, 2.119, 9.835], [7.037, 1.801, 6.19], [3.736, 7.984, 9.226], [10.165, 2.419, 13.206], [10.383, 10.282, 9.922], [4.227, 7.091, 6.819], [0.634, 2.072, 6.998], [2.06, 8.692, 7.3], [9.369, 9.898, 11.11], [4.334, 4.105, 12.789], [4.081, 5.814, 10.811], [4.728, 9.654, 13.157], [0.53, 1.324, 14.057], [9.996, 5.218, 20.969], [10.15, 5.696, 7.43], [8.632, 8.677, 11.871], [1.544, 3.213, 7.736], [5.978, 0.838, 9.577], [6.539, 0.26, 5.813], [0.088, 8.867, 9.132], [5.784, 6.479, 8.795], [7.687, 3.846, 7.944], [4.573, 2.698, 8.056], [3.619, 5.52, 12.358], [4.783, 7.001, 9.986], [0.469, 8.68, 7.55], [9.09, 5.178, 6.305], [5.518, 7.86, 11.13], [5.279, 3.87, 8.97], [5.327, 8.011, 16.01], [10.352, 9.984, 6.775], [3.016, 2.225, 11.38], [6.106, 1.957, 19.404], [9.738, 0.863, 8.905], [8.123, 6.279, 16.445], [5.798, 6.813, 7.188], [8.829, 5.807, 10.414], [4.536, 1.378, 9.012], [9.944, 0.983, 7.304], [3.575, 8.362, 7.637], [3.422, 1.762, 13.886], [6.461, 5.6, 6.359], [0.008, 3.837, 14.012], [6.073, 9.755, 7.03], [0.341, 2.53, 11.699], [9.519, 5.755, 8.924], [6.605, 8.215, 6.878], [3.15, 3.108, 7.395], [6.627, 10.364, 8.445], [1.504, 2.949, 9.324], [10.481, 7.232, 7.033], [4.666, 1.386, 22.778], [2.66, 7.393, 17.242], [1.164, 8.107, 24.167], [1.161, 9.361, 22.584], [4.015, 5.028, 15.858], [6.413, 5.523, 23.067], [3.768, 2.312, 16.914], [1.166, 6.636, 22.78], [6.412, 4.148, 24.537], [8.16, 9.363, 22.584], [9.914, 5.524, 23.067], [4.666, 2.856, 24.169], [2.426, 8.33, 14.876], [3.897, 6.965, 15.396], [1.129, 3.904, 20.505], [10.029, 2.707, 20.342], [8.163, 6.639, 22.777], [1.154, 5.141, 18.926], [2.035, 5.289, 12.335], [1.167, 4.11, 22.587], [2.265, 0.219, 15.751], [6.497, 10.482, 21.025], [1.57, 8.999, 16.614], [1.347, 9.344, 20.374], [2.86, 1.53, 18.485], [2.916, 1.708, 24.595], [2.913, 4.149, 24.546], [4.406, 5.628, 18.919], [8.175, 3.603, 20.524], [9.909, 1.71, 24.594], [2.916, 6.96, 24.595], [6.025, 8.623, 19.364], [6.11, 2.697, 20.861], [2.66, 6.562, 19.121], [6.319, 5.266, 20.973], [6.413, 9.4, 24.543], [8.164, 1.391, 22.769], [4.664, 6.638, 22.776], [4.948, 0.796, 19.108], [9.911, 0.273, 23.068], [4.649, 4.245, 20.417], [6.412, 6.957, 24.594], [9.914, 6.959, 24.593], [4.67, 9.362, 22.582], [4.661, 4.111, 22.586], [2.913, 0.274, 23.067], [0.767, 7.701, 19.364], [2.882, 0.165, 20.874], [1.163, 1.386, 22.784], [4.717, 9.642, 20.458], [4.665, 8.107, 24.167], [1.143, 2.122, 17.695], [2.914, 9.4, 24.536], [8.164, 2.857, 24.163], [5.372, 3.781, 16.525], [7.914, 9.605, 15.185], [8.164, 4.115, 22.581], [6.418, 1.706, 24.592], [8.163, 8.108, 24.168], [9.912, 4.151, 24.539], [6.416, 0.271, 23.067], [2.854, 5.308, 20.967], [7.631, 7.534, 17.368], [9.78, 6.198, 19.101], [8.088, 9.322, 20.269], [3.207, 8.185, 20.218], [1.164, 2.859, 24.172], [2.892, 2.89, 19.956], [2.915, 5.521, 23.072], [9.909, 9.401, 24.54], [8.517, 7.447, 20.044], [6.211, 2.75, 15.13], [4.136, 6.605, 13.417], [1.74, 10.147, 18.465], [9.996, 10.221, 20.725], [6.881, 0.822, 13.94], [8.441, 6.926, 14.953], [0.287, 5.76, 13.312], [5.5, 3.27, 18.585], [9.78, 1.178, 18.67], [9.558, 5.916, 17.099], [7.213, 9.252, 12.423], [2.565, 10.201, 13.615], [6.53, 6.458, 19.065], [1.906, 2.447, 15.562], [6.855, 3.746, 13.17], [8.22, 4.845, 19.08], [6.94, 5.17, 16.455], [6.657, 9.369, 17.073], [9.707, 5.218, 11.615]]}, "structure_after_r2SCAN": {"cell_angstrom": [10.5, 10.5, 30.0], "elements": "O O O O O O O O O O Si O O Si O Si O Si Si Si O O Si O Si Si O O O O O O O O O Si Si Si Si O O O O Si Si Si Si O O O O O O Si O Si Si Si O Si Si O O O Si O O O O O O O O O Hf O O Hf O O O O Hf Hf O Hf Hf O O O O O O O Hf Hf Hf O O O Hf O O O O Hf O O O O O Hf Hf O O O O Hf O O O Hf Hf O O Hf Hf O O O Hf O Hf O O Hf Hf O Hf O Hf O O O O O O Ca O Bi O Ca O O Bi Ca Bi Ca O O Bi O", "tags": "111111010110011001101100110001111110100000001100101011010100010101000000212212122222111121121111122112211112221212222211212122112222211111212211111111111111111111", "positions_angstrom": [[5.682, 1.852, 12.346], [10.435, 8.39, 15.652], [8.63, 9.559, 18.236], [1.308, 0.439, 10.387], [9.6, 8.292, 13.094], [8.625, 2.016, 13.108], [4.453, 9.65, 7.167], [7.913, 1.592, 18.888], [8.537, 1.467, 6.718], [8.468, 7.337, 10.806], [9.144, 8.221, 14.684], [7.376, 3.233, 5.405], [0.946, 4.693, 7.407], [4.186, 2.368, 12.506], [5.609, 10.322, 10.74], [6.876, 3.673, 9.328], [5.668, 2.308, 6.93], [5.694, 9.181, 11.859], [1.582, 2.052, 10.686], [7.638, 4.477, 6.446], [7.504, 4.746, 10.399], [6.978, 2.118, 9.834], [7.037, 1.801, 6.19], [3.736, 7.984, 9.226], [10.206, 2.283, 13.179], [10.399, 10.284, 9.908], [4.227, 7.091, 6.819], [0.634, 2.072, 6.998], [2.06, 8.692, 7.3], [9.397, 9.898, 11.102], [4.485, 3.987, 12.607], [4.004, 5.743, 10.676], [4.833, 9.586, 13.153], [0.59, 1.203, 14.024], [10.241, 4.855, 20.685], [10.15, 5.696, 7.43], [8.684, 8.62, 11.784], [1.544, 3.213, 7.736], [5.978, 0.838, 9.577], [6.539, 0.26, 5.813], [0.088, 8.867, 9.132], [5.784, 6.479, 8.795], [7.687, 3.846, 7.944], [4.573, 2.698, 8.056], [3.633, 5.334, 12.215], [4.756, 6.964, 9.966], [0.469, 8.68, 7.55], [9.09, 5.178, 6.305], [5.501, 7.76, 11.144], [5.279, 3.87, 8.97], [5.516, 7.668, 15.844], [10.352, 9.984, 6.775], [3.073, 2.128, 11.319], [6.33, 1.571, 19.172], [9.738, 0.863, 8.905], [8.31, 5.959, 16.197], [5.798, 6.813, 7.188], [8.837, 5.781, 10.404], [4.536, 1.378, 9.012], [9.944, 0.983, 7.304], [3.575, 8.362, 7.637], [3.464, 1.695, 13.824], [6.461, 5.6, 6.359], [-0.041, 3.711, 13.99], [6.073, 9.755, 7.03], [0.389, 2.462, 11.685], [9.519, 5.755, 8.924], [6.605, 8.215, 6.878], [3.15, 3.108, 7.395], [6.627, 10.364, 8.445], [1.504, 2.949, 9.324], [10.481, 7.232, 7.033], [4.902, 0.997, 22.503], [2.81, 7.086, 17.023], [1.4, 7.718, 23.893], [1.397, 8.972, 22.31], [4.134, 4.755, 15.624], [6.648, 5.133, 22.793], [3.88, 2.078, 16.783], [1.402, 6.246, 22.505], [6.648, 3.759, 24.263], [8.396, 8.974, 22.31], [10.149, 5.135, 22.793], [4.901, 2.466, 23.895], [2.604, 8.184, 14.734], [4.013, 6.716, 15.251], [1.33, 3.502, 20.211], [10.213, 2.329, 20.158], [8.399, 6.249, 22.503], [1.379, 4.77, 18.648], [2.076, 4.935, 12.238], [1.402, 3.721, 22.313], [2.338, 0.026, 15.656], [6.724, 10.105, 20.748], [1.695, 8.708, 16.447], [1.568, 8.945, 20.132], [3.066, 1.168, 18.341], [3.151, 1.319, 24.32], [3.149, 3.76, 24.271], [4.619, 5.225, 18.61], [8.367, 3.245, 20.261], [10.145, 1.32, 24.32], [3.151, 6.57, 24.321], [6.229, 8.208, 19.133], [6.323, 2.295, 20.634], [2.878, 6.177, 18.879], [6.57, 4.868, 20.688], [6.649, 9.01, 24.268], [8.4, 1.002, 22.494], [4.9, 6.249, 22.501], [5.176, 0.415, 18.847], [10.147, -0.116, 22.794], [4.87, 3.86, 20.166], [6.648, 6.568, 24.32], [10.149, 6.57, 24.319], [4.905, 8.973, 22.308], [4.896, 3.721, 22.312], [3.149, -0.116, 22.793], [0.982, 7.333, 19.097], [3.113, -0.207, 20.588], [1.398, 0.997, 22.51], [4.94, 9.254, 20.207], [4.901, 7.718, 23.893], [1.339, 1.908, 17.751], [3.15, 9.011, 24.262], [8.399, 2.468, 23.889], [5.477, 3.53, 16.375], [8.047, 9.341, 15.04], [8.399, 3.726, 22.307], [6.654, 1.317, 24.318], [8.398, 7.718, 23.894], [10.148, 3.762, 24.264], [6.652, -0.119, 22.792], [3.079, 4.954, 20.687], [7.866, 7.216, 17.136], [10.006, 5.82, 18.81], [8.317, 8.916, 20.04], [3.416, 7.806, 19.976], [1.399, 2.47, 23.897], [3.158, 2.513, 19.816], [3.15, 5.132, 22.798], [10.144, 9.011, 24.265], [8.74, 7.051, 19.774], [6.298, 2.5, 15.005], [4.087, 6.454, 13.256], [1.906, 9.82, 18.261], [10.214, 9.826, 20.487], [6.952, 0.625, 13.872], [8.58, 6.654, 14.712], [0.407, 5.591, 13.272], [5.73, 2.904, 18.38], [9.988, 0.802, 18.482], [9.764, 5.57, 16.794], [7.264, 9.169, 12.351], [2.675, 10.08, 13.528], [6.755, 6.057, 18.774], [1.991, 2.28, 15.523], [6.972, 3.566, 13.066], [8.466, 4.459, 18.79], [7.1, 4.884, 16.238], [6.84, 9.03, 16.91], [9.71, 5.203, 11.609]]}, "run_times": ["melt and quench of 2 cells with the learned potential PET-MAD, 64 runs (162 atoms): 3,067 to 6,773 s each on 4 vCPUs (AMD EPYC, Intel Xeon).", "r²SCAN relaxation, 128 runs (162 atoms): 112 to 903 s each on 16 vCPUs (AMD EPYC, Intel Xeon).", "HSE06 single point, 4 runs (162 atoms): 463 to 796 s each on 16 vCPUs (AMD EPYC)."]}